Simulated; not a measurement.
{"formula": "Ag2Ga2TeS3", "space_group": "C2", "property": "point defect", "of": {"defect": "Sr on Ag's site"}, "method": {"name": "HSE06 supercell at one k-point, with the atoms held where r²SCAN left them after a search in PBEsol, and corrected for its size", "program": "VASP 6.6.1, with our DFT code for the band gap and the permittivities, and pydefect 0.10.1 for the correction"}, "notes": ["Charges from +1 to −1 were calculated, in a supercell of 48 atoms whose images lie 10.7 Å apart. There, at one mean-value k-point, away from Γ, VASP relaxed twelve defect structures with PBEsol, and then, with r²SCAN, the best at each charge that the defect held. A relaxation stops, often at its first step in the second functional, once it is predicted to gain under 4 meV more in the first or 8 meV in the second, and that gain is counted. One that runs out of steps may have up to 50 meV left. The size correction (after Kumagai and Oba) uses a static permittivity of 9.7 to 10.4 by axis.", "Only the nearest neighbours are listed, so longer bonds may be left out.", "A shallow level's depth isn't the hybrid's own, since the model takes its mass and permittivity from the study in r²SCAN.", "The remaining notes are on the crystal's structure and ground state.", "r²SCAN puts Cu's and Ag's filled d levels too high, so such a compound's gap is typically 0.6 to 1.1 eV too narrow, and can close."], "structure": {"cell": {"a": 12.124, "b": 5.797, "c": 6.044, "beta": 117.53}, "sites": [["Ag", "4c", 0.143, 0, 0.8735], ["Ga", "4c", 0.1292, 0.4557, 0.3928], ["Te", "2a", 0, 0.703, 0], ["S", "2b", 0, 0.2462, 0.5], ["S", "4c", 0.2492, 0.7123, 0.7033]], "relaxed_in": "r²SCAN", "starting_structure": "a calculated one, made by putting other elements into a structure from the Materials Project or the Crystallography Open Database and relaxing it with the learned potential PET-OMat"}, "values": {"host_band_gap_eV": 1.92, "stable_charges": [1, 0], "transition_levels": [{"charges": "+1/0", "above_valence_band_eV": 1.89, "below_conduction_band_eV": 0.02, "kind": "shallow donor"}]}, "ground_state": {"method": "r²SCAN", "program": "our DFT code", "energy_above_hull_meV_per_atom": 25, "magnetic_order": "none"}, "notes_on_the_results": {"notes": ["VASP then ran HSE06 on four of the defect's structures and on the perfect cell, with the atoms held. Those are the states that were stable in r²SCAN or might become so, and the hybrid hasn't tested any other charge. The valence-band top is the perfect cell's highest level, moved by r²SCAN's step from its k-point to the true top, and the gap of 1.9 eV is HSE06's by our DFT code. These values leave out spin–orbit coupling, which narrows the ground state's gap by 0.02 eV.", "As the Fermi level rises through the gap, the defect's charge goes from +1 to 0. (+1/0) is shallow: no deeper state of its electron was found, and a hydrogen-like model with a calculated band mass of 0.17 free-electron masses binds it by roughly 0.022 eV. No negative state was found to be stable in the gap (though the crossing (+1/−1) lies only 0.20 eV inside the conduction band).", "Counting from the valence-band top, the study from r²SCAN's energies, in the same gap, has (+1/0) shallow, about 0.022 eV from the conduction-band bottom by a hydrogen-like model.", "At a charge of +1, it has 3 S at 2.84 Å, 2 Te at 3.24 to 3.56 Å and 1 Ag at 3.39 Å, where Ag had 3 S at 2.55 to 2.59 Å and 1 Te at 2.79 Å, and lies 0.5 Å off the site."], "on_the_method": {"known_error": "Twenty donors' levels were 0.13 eV from measured ones on average, but the eight deeper than 0.1 eV were 0.3 off and the worst 1.2."}}, "run_times": {"this_property": ["Our DFT code, r²SCAN single point (8 atoms, 60 k-points): 7 s on 4 vCPUs (Intel Xeon).", "Our DFT code, HSE06 single point with band energies (8 atoms, 75 k-points, bands at 3 k-points): 1.9 min on 16 vCPUs (Intel Xeon).", "Our DFT code, r²SCAN single point with band energies (8 atoms, 5×5×5 k-mesh, bands at 4 k-points): 16 s on 4 vCPUs (Intel Xeon).", "Our DFT code, r²SCAN DFPT Γ-point phonons, permittivity and Born charges with their ground state (8 atoms, 120 k-points, 8×8×8 k-mesh for the density and further k-points of its own for the field's response): 99 s on 16 vCPUs (AMD EPYC).", "pydefect, finite-size charge corrections, 16 runs: 2 to 4 s each on 4 vCPUs, summing to 41 s.", "Its runs, timed or not, include those on the perfect crystal, and the semilocal search for the defect's structures."]}}